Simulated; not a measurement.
{"property": "XPS core-level shifts at a defect", "host": "monoclinic ZrO₂", "formula": "ZrO2", "space_group": "P2_1/c", "defect": "Ge on a site of Zr next to an interstitial O", "symbol": "Ge_Zr–O_i(0)", "charge": 0, "series": ["Core-level shifts of Ge in monoclinic ZrO₂", "Core-level shifts of the host's atoms around a guest on a site of Zr next to an interstitial O in monoclinic ZrO₂"], "method": "Every value is calculated by DFT, and not measured, in the plane-wave PAW program VASP 6.6.1. The cell has 144 sites, on a lattice from r²SCAN in our DFT code, with one mean-value k-point, a cutoff of 410 eV, a finer grid for the density than usual and the PAW files Ge_d_GW, O and Zr_sv. The start is the lowest state of this charge in an earlier search of many sites, shapes and spins, in r²SCAN and HSE06. Its relaxation is in the meta-GGA r²SCAN, as a closed shell. That state's bonds, charges and core levels are used to choose at most three atoms, within 5.5 Å of the defect. On that structure, r²SCAN, the screened hybrid HSE06 and the GGA PBEsol give each one's binding energy as the difference of two total energies (ΔSCF), without and with a whole core hole. Its electron leaves the cell, the valence electrons relax, and the atoms and the other core electrons are held. The hole has no spin, and there is no spin–orbit coupling. Such an energy holds a constant of the PAW file, so only its shift is given, from a reference in the same supercell. Our own code aligns each cell with the perfect one by its far atoms' core levels, and takes out the potential of a charged defect's images, as Kumagai and Oba's point charges (Phys. Rev. B 89, 195205) in the crystal's calculated static permittivity. Bader charges are from critic2, with the smooth valence density summed in the whole density's basins, so they can differ from all-electron ones. The warm-ups start from neutral atoms' density, which in a charged cell draws a harmless warning from VASP's mixer (BRMIX).", "definitions": "A positive shift is to a higher binding energy. It's that between two peaks of one sample, with one Fermi level, in the limit of few defects. A defect that moves the Fermi level also moves all the peaks together, which isn't counted. A charged defect's own potential is counted, with no screening by free carriers or by a nearby defect of the other sign. The initial-state part is from the Kohn–Sham core level in the ground state, and the screening part is the rest, which is negative where the electrons screen the hole better than at the reference. The final state is the one that an SCF with a closed shell reached, and there are no satellites, widths or intensities. Few atoms lie beside a dilute defect, so a shift doesn't show that its peak could be seen. A small v is a vacancy.", "lab_check": "This method missed its lab check, whose mark was a mean miss of 25%. On 36 shifts of a host's atom with one or two known bonds changed, r²SCAN's mean miss was 0.63 eV, or 56% of the measured shifts' mean size (59% in HSE06 and 52% in PBEsol). Of the 34 that were measured at 0.3 eV or more, it gave 33 the right sign and 1 almost no shift, but it gave the smaller shift of Si–H in silicon the wrong sign. All are lines of O, C, Si, Ge or As, so no metal's line was checked, and none was measured at a lone defect in a bulk crystal. They are of the same bond at a surface, at an interface or in a film, where its strain, screening and charge differ. Our shift was too large in 13 of the 14 where our defect was charged (mostly O–H), and too small in 15 of the 22 where it was neutral. On 6 shifts between two forms of a guest, mostly in heavily doped or implanted samples, r²SCAN's mean miss was 2.55 eV (89%), with every sign right. Most of that miss is from two shifts in SiO₂ between forms of opposite charge, which it made about 2.5 times too large.", "known_error": "In our tests in r²SCAN, a cell about twice as large moved 35 shifts at 16 charged defects by a mean 0.02 eV (1.5% of their mean size) and at most 0.08, and 12 shifts at 6 neutral ones by a mean 0.04 eV (6%) and at most 0.15, at a deep defect in silicon. A cutoff of 600 eV with harder PAW files for the light elements moved 20 shifts by a mean 0.01 eV (0.7%). Like atoms' core levels in the perfect cells differ by up to 0.04 eV, and mostly by under 0.01, so a shift of under 0.1 eV means little. Searching 61 defects again, with three times the random moves, found a lower state at 7 of their 183 stable charges (4%).", "lines": [{"line": "Ge 2p", "atom": "Ge1", "which": "the defect's own Ge", "neighbours_in_r²SCAN": "5 O at 1.82 to 1.93 Å", "Bader_charge_in_r²SCAN_e": 2.49, "against": "the line of Ge_Zr(0) in the same crystal", "shift_eV": {"r²SCAN": 0.02, "HSE06": 0.03, "PBEsol": 0.01}, "agreement_between_methods": "The three methods agree that it's within 0.1 eV of zero. They span 0.02 eV.", "parts_in_r²SCAN_eV": {"initial_state": 0.02, "screening": 0.0}, "alignment_and_images_included_in_r²SCAN_eV": 0.06, "reference_sites_in_r²SCAN": [{"neighbours": "6 O at 1.86 to 2.18 Å", "Bader_charge_e": 2.47}]}, {"line": "O 1s", "atom": "O2", "which": "part of the defect itself, on no site of O's own or sharing one", "neighbours_in_r²SCAN": "1 O at 1.44 Å, 1 Ge at 1.91 Å and 2 Zr at 2.26 to 2.66 Å", "Bader_charge_in_r²SCAN_e": -0.7, "against": "the mean line of O's sites in the perfect crystal", "shift_eV": {"r²SCAN": 2.84, "HSE06": 2.94, "PBEsol": 2.72}, "agreement_between_methods": "The three methods agree on the sign. They span 0.22 eV, or 8% of their mean size.", "parts_in_r²SCAN_eV": {"initial_state": 2.8, "screening": 0.04}, "alignment_and_images_included_in_r²SCAN_eV": -0.04, "reference_sites_in_r²SCAN": [{"share": 0.5, "neighbours": "4 Zr at 2.15 to 2.27 Å", "Bader_charge_e": -1.36, "shift_from_the_mean_eV": 0.22}, {"share": 0.5, "neighbours": "3 Zr at 2.05 to 2.16 Å", "Bader_charge_e": -1.3, "shift_from_the_mean_eV": -0.22}]}, {"line": "Zr 3d", "atom": "Zr11", "which": "the Zr whose bonds the defect changes most, or one of several such, which is on or near a site of its own, 2.7 Å from the nearest part of the defect", "neighbours_in_r²SCAN": "8 O at 2.03 to 2.66 Å", "Bader_charge_in_r²SCAN_e": 2.66, "against": "the line of Zr in the perfect crystal", "shift_eV": {"r²SCAN": -0.15, "HSE06": -0.13, "PBEsol": -0.15}, "agreement_between_methods": "The three methods agree on the sign. They span 0.02 eV, or 14% of their mean size.", "parts_in_r²SCAN_eV": {"initial_state": -0.15, "screening": 0.0}, "alignment_and_images_included_in_r²SCAN_eV": -0.04, "reference_sites_in_r²SCAN": [{"neighbours": "7 O at 2.05 to 2.27 Å", "Bader_charge_e": 2.67}]}], "structure_in_r²SCAN": {"shape": "One Ge lies 0.41 Å from a 7-fold site of Zr, with 5 O at 1.82 to 1.93 Å. One O lies 0.85 Å from a 4-fold site of O, with 1 O at 1.44 Å, 1 Ge at 1.91 Å and 2 Zr at 2.26 to 2.66 Å. Those two atoms are 1.91 Å apart. Of the host's other atoms, these have drawn apart: O–Zr from 2.26 to 3.04 Å. The site of O that holds O and O is of kind 1 of 2, which has 4 Zr at 2.15 to 2.27 Å in the perfect crystal.", "largest_force_eV_per_Å": 0.03, "triplet_above_the_closed_shell_at_this_structure_and_k_point_eV": 4.2, "nearest_and_most_shifted_atoms": {"columns": "atom, x, y and z (Å from the defect's middle), Bader charge (e), and initial-state shift (eV; Ge 2p, O 1s and Zr 3d) from its own site in the perfect crystal, or for one of the defect's own atoms from its reference", "rows": ["Ge1 0.441 0.416 0.736 +2.49 +0.02", "O2 -0.441 -0.416 -0.736 -0.70 +2.80", "O3 -0.171 -1.824 -0.636 -0.69 +1.60", "O4 1.270 1.729 -0.219 -1.33 +0.38", "O5 1.026 0.946 2.396 -1.31 +0.43", "O6 1.835 -0.809 0.781 -1.30 +0.38", "O7 -1.159 1.320 1.320 -1.34 +0.25", "Zr8 -1.644 -0.054 -2.619 +2.67 -0.03", "O9 -1.150 1.630 -1.471 -1.28 -0.63", "O10 -0.925 -1.316 1.762 -1.32 -0.24", "Zr11 -2.061 -2.350 0.114 +2.66 -0.15", "O12 -2.694 -1.647 -1.806 -1.32 +0.08", "O13 -0.064 -1.312 -3.507 -1.37 -0.07", "Zr14 2.740 -0.218 2.703 +2.66 -0.08", "Zr15 0.673 -2.901 -2.268 +2.66 -0.25", "Zr16 -0.239 2.465 3.091 +2.67 +0.08"]}, "references": {"Ge_Zr(0)": "One Ge lies on a 7-fold site of Zr, with 6 O at 1.86 to 2.18 Å."}, "primitive_cell_Å": ["5.1534 0.0000 -0.0098", "0.0000 5.2249 0.0000", "-0.8617 0.0000 5.2606"], "supercell_matrix": [[-1, -2, -1], [1, -2, 1], [-2, 1, 1]], "nearest_image_Å": 12.5}, "run_times": ["r²SCAN relaxation in VASP, with core levels and a triplet's single point, 2 runs (144 to 145 atoms): 1,129 to 1,751 s each on 16 vCPUs (AMD EPYC).", "r²SCAN relaxation of the perfect cell in VASP, with core levels (144 atoms): 244 s on 16 vCPUs (Intel Xeon).", "r²SCAN single point in VASP, and its Bader charges in critic2, 3 runs (144 to 145 atoms): 326 to 491 s each on 16 vCPUs (AMD EPYC, Intel Xeon).", "r²SCAN single points without a core hole and with each, in VASP, from a semilocal warm-up, 4 runs (144 to 145 atoms): 432 to 775 s each on 16 vCPUs (AMD EPYC, Intel Xeon).", "HSE06 single point without a core hole, in VASP, from a semilocal warm-up, 3 runs (144 to 145 atoms): 681 to 1,000 s each on 16 vCPUs (Intel Xeon).", "HSE06 single point with a core hole, in VASP, from a semilocal warm-up, 7 runs (144 to 145 atoms): 877 to 1,402 s each on 16 vCPUs (AMD EPYC, Intel Xeon).", "PBEsol single points without a core hole and with each, in VASP, from a semilocal warm-up, 4 runs (144 to 145 atoms): 310 to 529 s each on 16 vCPUs (AMD EPYC).", "PBEsol single point without a core hole, in VASP, from a semilocal warm-up (144 atoms): 203 s on 16 vCPUs (AMD EPYC)."]}